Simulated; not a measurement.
{"material": "amorphous Ge₁₆Se₈₄", "family": "infrared chalcogenide glasses", "design": {"base": "Se", "second": "Ge", "second_percent": 16, "third": null, "third_percent": 0, "fourth": null, "fourth_percent": 0}, "nominal_atomic_percent": {"Ge": 16.0, "Se": 84.0}, "method": "One cell of this glass, which learned potentials quenched from the melt and DFT then relaxed. One cell's values scatter about the glass's. The melts were cooled under a load, which was chosen to bring six trial glasses near their measured densities. So fast a quench leaves more disorder than a real glass has, and the composition may really crystallise or unmix. VASP then calculated the cells in r²SCAN+rVV10 at one k-point, without spin. A cell counts as relaxed if no force is over 0.15 eV/Å. A learned potential proposes how the ions follow a strain or a field, and directions in which it slides are pinned. That can leave one cell's modulus a fifth too high. The moduli are Voigt's averages, an upper bound. Neighbours are counted within 0.4 Å of the sum of their covalent radii but not across four-membered rings, and their means are over the atoms. The mean bond length averages each kind of bond's median. The formation energy is from the elements' crystals and molecules, whose runs had their own cutoff and k-meshes, with no correction. The electrons' responses are plain r²SCAN's. The spectrum is of independent electrons on a finer mesh, with the empty bands raised by HSE06's shift. Tauc's line is fitted where α is 100,000 to 400,000 per cm. The index is at 1550 nm, from that spectrum alone. The index leaves out the defects' absorption, below the Tauc gap or under 0.25 eV in r²SCAN. A nearly gapless cell's index can be a fifth from the others'.", "check_against_measurements": {"summary": "Against measurements on chalcogenide films and glasses, this method's mean error, and its root-mean-square error in a change, were: density 3% low and 4% (32 cases, and 1 with no value); Young's modulus 14% low and 20% (32 cases); index 7% high and 11% (18 cases); dielectric constant κ 4% high and 24% (8 cases, and 2 with no value); Tauc gap 22% low and 29% (27 cases). Over amorphous materials of all sorts, they were 1% high and 2% for 50 bond lengths, and 1% high and 13% for 53 coordination numbers. Between like materials the Tauc gap did no better than predicting no change. There were too few cases to judge dielectric constant κ. No formation energy or thermal conductivity was compared.", "properties": {"density": {"bar": "met", "least_change_taken_as_resolved": "10%"}, "Young's modulus": {"bar": "missed, with an error in a change of 20%, against a bar of 13% and 44% for predicting no change", "least_change_taken_as_resolved": "22%"}, "refractive index": {"bar": "missed, with an error in a change of 11%, against a bar of 3.5% and 22% for predicting no change", "least_change_taken_as_resolved": "13%"}, "mean bond length": {"bar": "missed, with an error in a change of 2.7% among films, against a bar of 2% and 22% for predicting no change", "least_change_taken_as_resolved": "4%"}, "mean coordination number": {"bar": "missed, with an error in a change of 13% (15% among films), against a bar of 10% and 69% for predicting no change", "least_change_taken_as_resolved": "17%"}}, "failed": {"Tauc gap, between like materials": "an error in a change of 29%, against a bar of 9% and 24% for predicting no change"}}, "atoms_in_the_cell": {"Ge": 16, "Se": 84}, "density_g_per_cm3": 4.212, "youngs_modulus_gpa": 13.245, "mean_coordination": 2.32, "mean_bond_length_angstrom": 2.368, "formation_energy_ev_per_atom": -0.055, "static_dielectric_constant": 7.891, "refractive_index": 2.54, "tauc_gap_ev": 1.603, "bulk_modulus_gpa": 10.642, "shear_modulus_gpa": 5.123, "electronic_dielectric_constant": 6.485, "hse06_gap_between_levels_at_gamma_ev": 1.876, "failures": [], "structure_from_the_learned_potential": {"cubic_cell_side_angstrom": 14.53, "positions_angstrom": {"Ge": [[8.222, 12.127, 4.673], [7.935, 11.476, 1.252], [14.143, 8.838, 4.632], [10.494, 3.156, 1.682], [13.211, 8.629, 13.435], [13.656, 5.813, 6.488], [5.73, 6.839, 2.942], [10.75, 6.244, 14.444], [0.975, 4.666, 9.499], [2.073, 4.363, 12.374], [12.241, 8.218, 2.404], [14.459, 14.425, 13.374], [12.608, 3.784, 4.483], [7.565, 8.163, 14.489], [10.982, 0.458, 13.839], [8.836, 4.617, 10.016]], "Se": [[9.279, 14.184, 5.189], [0.25, 7.87, 6.687], [6.345, 6.252, 0.681], [6.086, 11.166, 8.983], [13.316, 5.154, 8.734], [9.463, 7.693, 13.081], [3.737, 9.172, 0.907], [9.857, 4.087, 14.133], [6.366, 2.511, 1.135], [4.408, 3.971, 12.618], [6.255, 14.34, 9.649], [8.997, 0.297, 7.409], [9.027, 3.923, 3.395], [5.62, 1.475, 11.15], [8.175, 9.236, 1.955], [2.634, 10.604, 5.581], [2.63, 3.591, 8.162], [4.717, 13.652, 6.393], [0.573, 11.004, 4.612], [7.357, 2.224, 3.204], [7.123, 5.986, 6.23], [1.563, 12.024, 1.013], [13.32, 12.448, 12.66], [10.824, 14.514, 10.407], [11.754, 1.82, 5.519], [5.138, 0.335, 13.157], [11.547, 2.137, 9.432], [10.476, 6.657, 2.216], [10.017, 0.854, 1.44], [10.799, 3.609, 11.016], [3.772, 8.276, 3.038], [4.122, 14.342, 8.524], [5.235, 5.263, 10.788], [6.515, 9.855, 13.125], [9.347, 0.59, 12.07], [1.735, 0.169, 11.799], [12.78, 3.541, 2.139], [12.167, 9.808, 0.674], [2.882, 4.223, 1.62], [3.337, 12.174, 14.0], [9.61, 11.346, 7.969], [8.67, 10.274, 6.108], [1.121, 4.001, 14.497], [0.612, 1.09, 6.579], [3.42, 5.964, 5.317], [1.107, 13.608, 7.662], [0.758, 14.217, 1.093], [3.374, 0.616, 3.142], [5.427, 9.366, 7.546], [4.935, 4.785, 3.894], [7.104, 0.606, 14.39], [8.192, 10.552, 9.708], [12.922, 1.73, 13.357], [4.943, 0.972, 4.904], [0.294, 4.204, 5.21], [7.226, 3.359, 8.718], [9.649, 12.205, 2.719], [8.247, 11.434, 13.425], [0.941, 9.282, 12.997], [5.956, 12.633, 1.949], [0.613, 2.964, 11.112], [13.601, 0.546, 4.88], [11.852, 9.406, 4.408], [2.283, 12.392, 11.93], [14.422, 7.375, 2.778], [7.504, 7.505, 4.405], [9.873, 6.305, 8.724], [5.979, 11.589, 4.041], [13.454, 9.534, 9.733], [11.594, 12.739, 14.23], [13.005, 6.272, 13.721], [8.386, 2.581, 6.862], [3.402, 8.724, 8.52], [12.79, 11.539, 8.757], [7.853, 7.292, 8.028], [2.109, 2.579, 3.122], [2.235, 10.675, 7.929], [11.911, 9.324, 11.531], [4.104, 5.257, 7.435], [7.366, 5.77, 11.595], [11.544, 5.699, 5.419], [14.186, 13.289, 9.513], [1.784, 6.322, 11.009], [2.459, 7.781, 13.968]]}}, "structure_relaxed_by_dft": {"cubic_cell_side_angstrom": 14.539, "positions_angstrom": {"Ge": [[8.083, 12.164, 4.687], [7.804, 11.442, 1.251], [14.256, 8.813, 4.604], [10.525, 3.146, 1.684], [13.242, 8.623, 13.412], [13.673, 5.822, 6.494], [5.706, 6.834, 2.911], [10.809, 6.222, 14.45], [0.924, 4.69, 9.494], [2.092, 4.306, 12.372], [12.289, 8.205, 2.388], [14.501, 14.379, 13.348], [12.596, 3.798, 4.485], [7.589, 8.118, 14.468], [11.03, 0.459, 13.868], [8.749, 4.629, 9.933]], "Se": [[9.163, 14.22, 5.204], [0.372, 7.83, 6.66], [6.268, 6.255, 0.633], [6.273, 11.312, 9.167], [13.28, 5.22, 8.751], [9.505, 7.65, 13.077], [3.694, 9.204, 0.898], [9.927, 4.062, 14.122], [6.264, 2.414, 1.234], [4.432, 4.077, 12.647], [6.351, 14.481, 9.691], [9.068, 0.381, 7.418], [9.043, 3.967, 3.344], [5.673, 1.633, 11.165], [8.196, 9.201, 1.92], [2.703, 10.535, 5.795], [2.599, 3.68, 8.117], [4.727, 13.67, 6.459], [0.766, 10.946, 4.603], [7.359, 2.236, 3.249], [7.073, 5.99, 6.177], [1.668, 12.026, 0.935], [13.32, 12.418, 12.671], [10.777, 14.48, 10.415], [11.725, 1.854, 5.554], [5.166, 0.402, 13.127], [11.522, 2.103, 9.418], [10.521, 6.638, 2.215], [10.077, 0.84, 1.486], [10.704, 3.591, 10.945], [3.739, 8.268, 3.029], [4.195, 14.232, 8.65], [5.16, 5.431, 10.807], [6.541, 9.8, 13.081], [9.365, 0.59, 12.117], [1.772, 0.167, 11.784], [12.816, 3.55, 2.145], [12.153, 9.776, 0.642], [2.856, 4.177, 1.65], [3.47, 12.223, 13.973], [9.679, 11.234, 7.883], [8.526, 10.26, 6.079], [1.147, 3.869, 14.491], [0.599, 1.081, 6.609], [3.328, 6.003, 5.285], [1.131, 13.603, 7.675], [0.834, 14.225, 1.035], [3.434, 0.621, 3.218], [5.405, 9.627, 7.707], [4.899, 4.793, 3.929], [7.104, 0.572, 14.416], [8.36, 10.466, 9.717], [12.972, 1.694, 13.316], [4.986, 1.0, 4.978], [0.272, 4.148, 5.256], [7.119, 3.437, 8.617], [9.489, 12.259, 2.713], [8.186, 11.447, 13.434], [0.955, 9.326, 13.0], [5.731, 12.42, 1.943], [0.618, 2.945, 11.074], [13.556, 0.548, 4.928], [11.962, 9.411, 4.404], [2.438, 12.416, 11.885], [14.485, 7.366, 2.719], [7.526, 7.478, 4.323], [9.818, 6.34, 8.667], [5.882, 11.44, 4.064], [13.432, 9.516, 9.67], [11.668, 12.758, 14.312], [13.09, 6.276, 13.761], [8.406, 2.641, 6.836], [3.456, 8.904, 8.793], [12.771, 11.557, 8.746], [7.802, 7.322, 7.971], [2.085, 2.543, 3.16], [2.039, 10.649, 8.101], [11.924, 9.253, 11.483], [4.016, 5.41, 7.439], [7.35, 5.788, 11.561], [11.571, 5.757, 5.396], [14.194, 13.289, 9.507], [1.79, 6.298, 11.022], [2.495, 7.812, 13.913]]}}, "run_times": ["melt and quench on a learned NEP in LAMMPS, and an anneal on PET-MAD-S 1.6, 6 runs (100 atoms): 1,034 to 1,225 s each on 4 vCPUs (AMD EPYC).", "r²SCAN+rVV10 relaxation in VASP, 6 runs (100 atoms): 461 to 2,660 s each on 16 vCPUs (AMD EPYC, Intel Xeon).", "r²SCAN response to a field in VASP, 4 runs (100 atoms): 1,039 to 2,802 s each on 16 vCPUs (AMD EPYC, Intel Xeon).", "r²SCAN+rVV10 force constants in VASP, 4 runs (100 atoms): 502 to 746 s each on 16 vCPUs (AMD EPYC, Intel Xeon).", "r²SCAN+rVV10 elastic constants in VASP, 6 runs (100 atoms): 768 to 1,265 s each on 16 vCPUs (AMD EPYC, Intel Xeon).", "HSE06 levels in VASP, 4 runs (100 atoms): 193 to 287 s each on 16 vCPUs (AMD EPYC, Intel Xeon).", "r²SCAN optical spectrum in VASP, 4 runs (100 atoms): 425 to 730 s each on 16 vCPUs (AMD EPYC, Intel Xeon)."]}